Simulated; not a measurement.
{"formula": "Gd6PuO12", "space_group": "R-3", "property": "electric field gradients and quadrupole couplings", "method": {"name": "r²SCAN+U (U = 1 eV on Pu)", "program": "dft", "known_error": "In our tests on 74 crystals, none a known magnet or with a U, 83 quadrupole couplings lay typically 10% from the measured ones, but small ones can be far off, and in four salts with nearly degenerate d orbitals Fe's Mössbauer splittings were mostly 1.6 to 3 times too large."}, "notes": ["The gradients are for atoms at rest. Vzz is the tensor's principal value of largest size. A coupling is the size of eQVzz/h, for the isotope's tabulated quadrupole moment Q (Stone, IAEA, INDC(NDS)-0833, 2021). A site's number counts its element's sites in the structure's order.", "Spin–orbit coupling is left out, which can move the gradients at and beside Gd and Pu. In our tests it moved some heavy elements' by next to nothing, and Bi's in Bi₂Se₃ by over half.", "The gradient at Gd is less sure than the known error says: in our tests on three metals, Gd's was 0.4 to 1.6 times the measured one.", "The remaining notes are on the crystal's structure and ground state.", "r²SCAN+U can choose the wrong magnetic order, or give one to a crystal that really has none."], "caution": "The crystal's structure or ground state is in some doubt; see the notes after the results.", "structure": {"cell": {"a": 10.038, "c": 9.528}, "sites": [["Gd", "18f", 0.041, 0.2533, 0.6429], ["Pu", "3a", 0, 0, 0], ["O", "18f", 0.0327, 0.2226, 0.4], ["O", "18f", 0.0401, 0.1948, 0.8891]], "relaxed_in": "r²SCAN+U (U = 1 eV on Pu)", "starting_structure": "a guess, made by putting other elements into another crystal's structure, and relaxing or resizing it with learned potentials"}, "values": {"sites": {"Gd": {"Vzz_1e21_V_per_m2": -21.8, "asymmetry": 0.32, "isotope": "155Gd", "quadrupole_coupling_size_MHz": 668, "highest_NQR_line_MHz": 340}, "Pu": {"Vzz_1e21_V_per_m2": null}, "O1": {"Vzz_1e21_V_per_m2": 2.11, "asymmetry": 0.75, "isotope": "17O", "quadrupole_coupling_size_MHz": 1.3, "highest_NQR_line_MHz": 0.36}, "O2": {"Vzz_1e21_V_per_m2": 3.36, "asymmetry": 0.52, "Vzz_axis": "towards a neighbouring Pu", "isotope": "17O", "quadrupole_coupling_size_MHz": 2.08, "highest_NQR_line_MHz": 0.596}}}, "ground_state": {"method": "r²SCAN+U", "program": "dft", "energy_above_hull_meV_per_atom": 0, "magnetic_order": "antiferromagnetic"}, "notes_on_the_results": {"notes": ["In 10²¹ V/m², Vzz comes out as +43.0 (asymmetry 0.33) at Pu. That isn't given as a value, since the f shell may be partly filled, and this calculation can't be relied on for which of its orbitals are filled.", "By Löwdin's projections, O1's p orbital along the axis of Vzz holds 1.64 electrons, and the two across it 1.67 each on average; O2's p orbital along the axis of Vzz holds 1.52 electrons, and the two across it 1.64 each on average. These counts move charge from anions to cations, so they compare only between sites with like neighbours, and to about 0.03 electron. In our tests an imbalance of under 0.2 electron followed the gradient poorly.", "The gradients are those of the magnetic state, whose order, uneven filling of the orbitals or slight distortion can give a site a gradient or an asymmetry that the structure's symmetry forbids. Where it makes a site's atoms differ, the largest is given. Vzz runs from +3.18 to +3.36 at O2 and from −21.8 to −21.1 at Gd. An NQR line leaves out the hyperfine field of that order, which would split it.", "The remaining notes are on the crystal's structure and ground state.", "The ground state's moments on plutonium are the spins alone, without the orbital moments that spin–orbit coupling brings. The real moments on plutonium, and their order, may be quite different, or they may vanish.", "An order of the f orbitals strains the crystal by up to 0.2% and shifts atoms by up to 0.02 Å, which is averaged out in the structure that is given.", "The electrons with a U may settle in several states, and this is the lowest that a search found in this cell."]}, "run_times": {"this_property": ["r²SCAN+U single point with electric field gradients (38 atoms, 84 k-points, spin-polarised): 2.3 min on 16 vCPUs (Intel Xeon).", "r²SCAN+U single point (38 atoms, 84 k-points, spin-polarised): 6.0 min on 16 vCPUs (Intel Xeon).", "Together these used 2.2 vCPU-hours."]}}